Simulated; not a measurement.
{"stack_from_the_bottom_up": "Mo(110) | Y-terminated YSi(010)", "subject": "The electrical resistance and the adhesion of a clean, sharp join of two conductors, as at the floor of a via in a chip's wiring.", "series": ["Sharp joins with Mo(110) (what changes is the other conductor, and with it the match of the lattices)", "Sharp joins with Y-terminated YSi(010) (what changes is the other conductor, and with it the match of the lattices)"], "method": {"structure": "Plane-wave PAW r²SCAN in our DFT code, at 0 K, with a smooth cutoff centred on 450 eV and no spin–orbit coupling. The slab has 144 atoms and 99 Å², with vacuum beyond it and a dipole correction. Its crystals share one plane lattice, at which each bulk was relaxed along the normal. Each lead's outer planes keep that bulk's spacing, and the upper ones move as one block. The rest was relaxed with 10 k-points in the plane and 0.2 eV of Gaussian smearing, without spin.", "search": "The learned potentials PET-MAD-XS and PET-MAD proposed forms, in 495 relaxations and short anneals. Those varied each crystal's translation and twin, and the number of each lead's atoms at its face (by whole formula units), which come from or go to its bulk. 2 of 2 independent searches ended within 0.01 J/m² of PET-MAD's lowest. r²SCAN relaxed 7 forms, and a further search followed. It held a compound lead's face at a fixed, higher count of atoms, in 6 separate runs on the same potentials, with 480 relaxations and anneals in all. Added atoms could reach further out by their own volume, but forms whose first layers mixed were set aside. Searches like the first, with that room, went on from its lowest forms for 360 more. r²SCAN relaxed 15 new forms, and the lowest of all that kept both leads' crystals whole is given. The faces, their terminations and orientation, and the repeat were chosen, and not searched. The interfaces were kept sharp, so mixing and reaction weren't tried.", "resistance": "Landauer transmission at zero bias between two semi-infinite perfect crystals, from plane-wave PAW DFT in our DFT code, in r²SCAN, PBEsol and LAK (the meta-GGA of Lebeda, Aschebrock and Kümmel), all on one structure. The junction's potential comes from a slab of 274 atoms, with about 15 Å or more of each crystal, k-points that span 38 Å or more, a Gaussian smearing of 0.1 eV and no search for lower electronic states. Each crystal's potential comes from a bulk run of its own. The plane waves fade out smoothly around 450 eV in r²SCAN, 300 eV in PBEsol and 570 eV in LAK. The conductance per area, G, is averaged over the electrons' energies at 300 K, with the atoms at rest, and is summed over 62 inequivalent k-points in r²SCAN, on a fixed mesh of 12×10. With G₁ and G₂ the perfect crystals' ballistic conductances, the specific resistance is 1/G − (1/G₁ + 1/G₂)/2, a formula that takes the arriving electrons' directions to be randomised. 1 fΩ m² is 10⁻¹⁵ Ω m².", "adhesion": "The work of adhesion parts two materials. A bare lead is left with a perfect, pure face, for which any atoms come from or go to its bulk. Each half keeps the stack's plane lattice, and was shaken and relaxed by r²SCAN, with no search for reconstructions. The energies are single points with 18 k-points and 0.15 eV of smearing, extrapolated to none, each with a search for lower electronic states, which tries other magnetic orders in r²SCAN only. PBEsol and RPBE use r²SCAN's structures, scaled evenly to their own mean volume of the two leads."}, "checks_and_errors": {"resistance": "This method missed its lab check. On sharp joins of 27 pairs of elemental metals, the main method differed from the resistances measured in cold, mostly sputtered multilayers by a factor of 1.8 on average, with 16 too high, and several off by over threefold. A magnet counted by a quarter of the sum of its two spins' resistances. Without the 4 pairs that mix most in those samples the mean factor was 1.6. Where two pairs' measurements differ by over 75%, it ordered them rightly 83% of the time. Through a layer of h-BN it was many orders of magnitude under the one measurement, whose transferred sheet may not have been in clean contact. We found no usable measurement for a conducting liner, a residue or a compound's join. As a second code, SIESTA with TBtrans repeated 88 of our smaller junctions in PBEsol, on the same structures and by the same formula. Of those, 53 had a liner or residue, and 81 were drawn at random. It gave no result on 2 more. It hadn't finished 2 more. Our DFT code's whole resistance differed from SIESTA's by a median 1.9%, and by at most 17%.", "adhesion": "Works of adhesion missed our lab check, on 12 similar pairs, nearly all with Cu. Clean cells at 0 K differed from the measurements, most of which were made hot, by 99% of their size on average (10 too high).", "our_tests_of_these_stacks": "In 12 stacks, longer leads with refined k-points moved the resistance by under 4%, but by 9% through graphene. In eight, denser k-points moved the work by under 1%. Relaxing 4 Å more of each lead moved the work by up to 3%, and the resistance by up to 4% in six joins and by 5, 9 and 21% through three crystalline films. In 12 joins drawn at random, a search of twice the effort from another seed found a form over 0.01 J/m² lower once, by 0.02 J/m². Another orientation can change both values far more. ", "limits": "A real join is often rough, mixed or contaminated. A small repeat has no widely spaced misfit dislocations, and fixes the crystals' orientation and strain."}, "layers_in_r²SCAN": {"lower Mo": {"crystal": "bcc", "surface_cells": 14, "principal_strains_in_the_plane_percent": [1.2, -1.0], "strain_along_the_normal_percent": 0.0}, "upper YSi": {"crystal": "CrB type", "axes_of_its_indices_A": [4.3, 10.6, 3.8], "surface_cells": 6, "principal_strains_in_the_plane_percent": [1.0, -1.2], "strain_along_the_normal_percent": 0.0, "least_angle_between_its_closest_rows_and_those_of_the_crystal_below_deg": 6}, "atoms_added_to_the_lower_and_the_upper_lead's_perfect_face": [0, 2]}, "resistance": {"by_method": {"r²SCAN": {"specific_resistance_fOhm_m2": 4.62, "conductance_per_fOhm_m2": 0.1464, "perfect_crystal's_ballistic_conductance_per_fOhm_m2": {"lower Mo": 1.15, "upper YSi": 0.281}, "percent_of_channels_reflected": {"lower Mo": 87.3, "upper YSi": 47.9}, "percent_that_must_reflect_for_want_of_a_channel_at_the_same_wavevector_of_this_cell": {"lower Mo": 76.0, "upper YSi": 0.0}, "change_in_the_resistance_on_every_other_k_point_percent": 2.6}, "PBEsol": {"specific_resistance_fOhm_m2": 4.25, "conductance_per_fOhm_m2": 0.1566, "perfect_crystal's_ballistic_conductance_per_fOhm_m2": {"lower Mo": 1.19, "upper YSi": 0.291}, "percent_of_channels_reflected": {"lower Mo": 86.9, "upper YSi": 46.1}, "percent_that_must_reflect_for_want_of_a_channel_at_the_same_wavevector_of_this_cell": {"lower Mo": 76.0, "upper YSi": 0.0}, "change_in_the_resistance_on_every_other_k_point_percent": 1.1}, "LAK": {"specific_resistance_fOhm_m2": 4.8, "conductance_per_fOhm_m2": 0.1419, "perfect_crystal's_ballistic_conductance_per_fOhm_m2": {"lower Mo": 1.11, "upper YSi": 0.279}, "percent_of_channels_reflected": {"lower Mo": 87.2, "upper YSi": 49.1}, "percent_that_must_reflect_for_want_of_a_channel_at_the_same_wavevector_of_this_cell": {"lower Mo": 75.0, "upper YSi": 0.0}, "change_in_the_resistance_on_every_other_k_point_percent": 3.1}}, "range_across_methods_as_percent_of_their_mean": 12.3, "what_it_adds_to_a_via_of_10_by_10_nm_in_r²SCAN_ohm": 46.2, "specific_resistance_if_the_join_scattered_every_electron_at_random_from_r²SCAN's_leads_fOhm_m2": 2.21}, "adhesion": {"lower Mo | upper YSi": {"work_of_adhesion_J_m2": {"r²SCAN": 2.44, "PBEsol": 2.54, "RPBE": 2.03}, "work_functions_of_the_parted_faces_in_r²SCAN_eV": {"lower half": 4.55, "upper half": 2.33}}}, "other_low_forms": [{"r²SCAN_energy_over_the_given_form_J_m2": 0.026, "r²SCAN_specific_resistance_fOhm_m2": 4.34}], "with_copper_for_comparison": {"Cu(111) | Mo(110)": {"specific_resistance_fOhm_m2": {"r²SCAN": 1.46, "PBEsol": 1.39, "LAK": 1.53}, "work_of_adhesion_J_m2": {"r²SCAN": 3.58, "PBEsol": 3.82, "RPBE": 2.85}}, "Cu(111) | Y-terminated YSi(010)": {"specific_resistance_fOhm_m2": {"r²SCAN": 3.48, "PBEsol": 3.33, "LAK": 3.47}, "work_of_adhesion_J_m2": {"r²SCAN": 2.01, "PBEsol": 2.14, "RPBE": 1.56}}}, "bonds_and_charges_in_r²SCAN": {"lower Mo | upper YSi": {"spacing_of_the_two_first_layers_A": 1.83, "their_ranges_of_heights_A": [0.24, 0.25], "pairs_of_the_two_materials": {"Mo-Si": {"shortest_A": 2.4, "within_3.07_A": {"per_nm2": 14.2, "mean_A": 2.6}}, "Mo-Y": {"shortest_A": 3.04, "within_3.48_A": {"per_nm2": 16.2, "mean_A": 3.21}}}, "atoms_at_the_interface": {"lower Mo": {"Mo": {"atoms": 14, "mean_bader_charge_e": -0.13}}, "upper YSi": {"Si": {"atoms": 4, "mean_bader_charge_e": -1.07}}}}, "the leads' deeper relaxed planes": {"lower Mo": {"Mo": {"atoms": 28, "mean_bader_charge_e": 0.02}}, "upper YSi": {"Si": {"atoms": 12, "mean_bader_charge_e": -1.59}, "Y": {"atoms": 12, "mean_bader_charge_e": 1.52}}}, "net_bader_charge_e_per_nm2": {"lower Mo": -1.5, "upper YSi": 1.5}}, "notes": ["The given form has 2 atoms added to the upper YSi's perfect face. That takes diffusion, so a real interface needn't reach it. ", "The upper YSi is Y-terminated as cut and when bare, but here its first layer is 4 Si.", "The first layer of a lead with added atoms, whose spacing is given, ends at the widest gap in height that begins within 1 Å of its outermost atom."], "structure": {"about": "The relaxed slab. Its first 28 atoms and its next 36 are perfect crystal, which the lower and the upper lead continue.", "cell_A": [[8.8537, 0.0, 0.0], [-2.3805, 11.1271, 0.0], [0.0, 0.0, 39.0]], "atoms_A": [["Mo", 6.569, 4.769, 8.728], ["Mo", -0.048, 3.179, 8.728], ["Mo", 2.19, 1.59, 8.728], ["Mo", 4.427, 0.0, 8.728], ["Mo", 4.284, 9.537, 8.728], ["Mo", 6.521, 7.948, 8.728], ["Mo", -0.095, 6.358, 8.728], ["Mo", 2.142, 4.769, 8.728], ["Mo", 4.379, 3.179, 8.728], ["Mo", 6.616, 1.59, 8.728], ["Mo", 0.0, 0.0, 8.728], ["Mo", -0.143, 9.537, 8.728], ["Mo", 2.094, 7.948, 8.728], ["Mo", 4.331, 6.358, 8.728], ["Mo", 6.593, 3.179, 6.5], ["Mo", -0.024, 1.59, 6.5], ["Mo", 2.213, 0.0, 6.5], ["Mo", 2.07, 9.537, 6.5], ["Mo", 4.308, 7.948, 6.5], ["Mo", 6.545, 6.358, 6.5], ["Mo", -0.072, 4.769, 6.5], ["Mo", 2.166, 3.179, 6.5], ["Mo", 4.403, 1.59, 6.5], ["Mo", 6.64, 0.0, 6.5], ["Mo", 6.497, 9.537, 6.5], ["Mo", -0.119, 7.948, 6.5], ["Mo", 2.118, 6.358, 6.5], ["Mo", 4.355, 4.769, 6.5], ["Si", 0.836, 8.614, 25.99], ["Si", 7.532, 4.905, 25.99], ["Si", 5.374, 1.196, 25.99], ["Si", 6.342, 10.468, 25.99], ["Si", 4.184, 6.759, 25.99], ["Si", 2.026, 3.05, 25.99], ["Y", 6.937, 7.686, 26.677], ["Y", 4.779, 3.977, 26.677], ["Y", 2.621, 0.268, 26.677], ["Y", 3.589, 9.541, 26.677], ["Y", 1.431, 5.832, 26.677], ["Y", 8.127, 2.123, 26.677], ["Y", 0.836, 8.614, 28.99], ["Y", 7.532, 4.905, 28.99], ["Y", 5.374, 1.196, 28.99], ["Y", 6.342, 10.468, 28.99], ["Y", 4.184, 6.759, 28.99], ["Y", 2.026, 3.05, 28.99], ["Si", 6.937, 7.686, 29.677], ["Si", 4.779, 3.977, 29.677], ["Si", 2.621, 0.268, 29.677], ["Si", 3.589, 9.541, 29.677], ["Si", 1.431, 5.832, 29.677], ["Si", 8.127, 2.123, 29.677], ["Si", -0.243, 6.759, 31.273], ["Si", 6.453, 3.05, 31.273], ["Si", 1.915, 10.468, 31.273], ["Si", 5.263, 8.614, 31.273], ["Si", 3.105, 4.905, 31.273], ["Si", 0.947, 1.196, 31.273], ["Y", 5.858, 5.832, 31.96], ["Y", 3.7, 2.123, 31.96], ["Y", -0.838, 9.541, 31.96], ["Y", 2.51, 7.686, 31.96], ["Y", 0.352, 3.977, 31.96], ["Y", 7.048, 0.268, 31.96], ["Mo", 6.539, 9.513, 15.315], ["Mo", -0.076, 7.851, 15.385], ["Mo", 2.127, 6.455, 15.405], ["Mo", 4.32, 4.915, 15.333], ["Mo", 6.6, 3.176, 15.512], ["Mo", -0.006, 1.477, 15.44], ["Mo", -0.175, 11.053, 15.444], ["Mo", 1.997, 9.59, 15.357], ["Mo", 4.323, 7.996, 15.366], ["Mo", 6.521, 6.322, 15.295], ["Mo", -0.06, 4.723, 15.392], ["Mo", 2.145, 3.19, 15.532], ["Mo", 4.378, 1.609, 15.412], ["Mo", 6.676, 0.021, 15.339], ["Mo", 6.527, 7.945, 13.145], ["Mo", -0.09, 6.361, 13.168], ["Mo", 2.135, 4.758, 13.203], ["Mo", 4.371, 3.173, 13.216], ["Mo", 6.618, 1.612, 13.202], ["Mo", 0.0, 0.014, 13.158], ["Mo", -0.146, 9.56, 13.169], ["Mo", 2.102, 7.928, 13.181], ["Mo", 4.336, 6.362, 13.135], ["Mo", 6.569, 4.734, 13.18], ["Mo", -0.045, 3.179, 13.224], ["Mo", 2.183, 1.598, 13.225], ["Mo", 4.422, -0.001, 13.182], ["Mo", 4.288, 9.541, 13.167], ["Mo", 6.548, 6.347, 10.947], ["Mo", -0.069, 4.762, 10.959], ["Mo", 2.163, 3.177, 10.98], ["Mo", 4.4, 1.593, 10.969], ["Mo", 6.638, 0.011, 10.955], ["Mo", 6.496, 9.547, 10.951], ["Mo", -0.114, 7.942, 10.955], ["Mo", 2.116, 6.353, 10.949], ["Mo", 4.349, 4.765, 10.961], ["Mo", 6.592, 3.177, 10.974], ["Mo", -0.02, 1.591, 10.969], ["Mo", 2.217, 0.007, 10.955], ["Mo", 2.071, 9.546, 10.954], ["Mo", 4.308, 7.946, 10.951], ["Y", 6.036, 1.351, 18.231], ["Y", 0.876, 8.779, 18.176], ["Y", 1.764, 5.075, 18.088], ["Y", 2.429, 1.408, 18.182], ["Si", 4.365, 3.401, 17.201], ["Si", 6.974, 7.787, 19.442], ["Si", 4.666, 3.987, 19.437], ["Si", -0.034, 2.987, 17.385], ["Si", 3.669, 9.637, 19.462], ["Si", 1.811, 10.653, 20.488], ["Si", -0.083, 6.623, 20.425], ["Si", 6.415, 3.018, 20.737], ["Si", 0.983, 1.039, 20.77], ["Si", 5.289, 8.633, 20.903], ["Si", 3.002, 5.015, 20.79], ["Y", -0.756, 9.499, 21.423], ["Y", 5.852, 5.815, 21.416], ["Y", 3.664, 2.19, 21.453], ["Y", 7.085, 0.312, 21.479], ["Y", 2.488, 7.778, 21.36], ["Y", 0.304, 3.788, 21.113], ["Y", 1.931, 10.478, 23.676], ["Y", -0.239, 6.739, 23.64], ["Y", 6.449, 3.058, 23.712], ["Y", 0.942, 1.191, 23.696], ["Y", 5.266, 8.615, 23.758], ["Y", 3.085, 4.915, 23.717], ["Si", -0.827, 9.527, 24.411], ["Si", 5.862, 5.829, 24.403], ["Si", 3.698, 2.129, 24.419], ["Si", 7.043, 0.27, 24.426], ["Si", 2.498, 7.694, 24.388], ["Si", 0.347, 3.975, 24.358], ["Si", 6.907, 7.873, 17.14], ["Y", 6.296, 10.456, 18.284], ["Si", 3.698, 9.609, 17.175], ["Y", 4.369, 6.946, 18.315], ["Y", 7.109, 5.067, 18.168]]}, "run_times": ["r²SCAN relaxation of a bulk crystal, in our DFT code (1 atoms): 4 s on 8 vCPUs (AMD EPYC).", "r²SCAN relaxation of a bulk crystal, in our DFT code (4 atoms): 12 s on 16 vCPUs (AMD EPYC).", "r²SCAN relaxation of the bulk crystals on their common plane lattice, in our DFT code (4 atoms): 29 s on 16 vCPUs (AMD EPYC).", "search for the stack's forms with the learned potentials PET-MAD-XS and PET-MAD, 4 runs (142 to 144 atoms): 619 to 1,024 s each on 16 vCPUs (AMD EPYC, Intel Xeon).", "r²SCAN relaxation of the stack, in our DFT code, 16 runs (140 to 148 atoms): 26 to 86 s each on one H100.", "r²SCAN single point of a strained bulk crystal, in our DFT code, 2 runs (1 to 4 atoms): 42 to 93 s each on 16 vCPUs (AMD EPYC, Intel Xeon).", "search at one count of a lead's atoms with the learned potentials PET-MAD-XS and PET-MAD, 6 runs (144 to 150 atoms): 392 to 1,241 s each on 16 vCPUs (AMD EPYC, Intel Xeon).", "r²SCAN single point, in our DFT code, 4 runs (142 to 144 atoms): 91 to 173 s each on one H100.", "r²SCAN relaxation of one of the parted halves, in our DFT code (70 atoms): 203 s on 16 vCPUs (Intel Xeon).", "r²SCAN single point, in our DFT code, 2 runs (70 to 72 atoms): 706 to 9,659 s each on 16 vCPUs (AMD EPYC, Intel Xeon).", "PBEsol relaxation of a bulk crystal, in our DFT code (1 atoms): 6 s on 8 vCPUs (AMD EPYC).", "PBEsol relaxation of a bulk crystal, in our DFT code (4 atoms): 46 s on 16 vCPUs (Intel Xeon).", "PBEsol single point, in our DFT code, 2 runs (70 to 72 atoms): 339 to 942 s each on 16 vCPUs (AMD EPYC, Intel Xeon).", "RPBE relaxation of a bulk crystal, in our DFT code (1 atoms): 6 s on 8 vCPUs (AMD EPYC).", "RPBE relaxation of a bulk crystal, in our DFT code (4 atoms): 38 s on 16 vCPUs (Intel Xeon).", "RPBE single point, in our DFT code, 2 runs (70 to 72 atoms): 456 to 976 s each on 16 vCPUs (AMD EPYC, Intel Xeon).", "r²SCAN relaxation of one of the parted halves, in our DFT code (72 atoms): 11 s on one H100.", "PBEsol single point, in our DFT code, 2 runs (142 to 144 atoms): 43 to 46 s each on one H100.", "RPBE single point, in our DFT code, 2 runs (142 to 144 atoms): 44 to 46 s each on one H100.", "PBEsol single point of a strained bulk crystal, in our DFT code (4 atoms): 31 s on 16 vCPUs (AMD EPYC).", "RPBE single point of a strained bulk crystal, in our DFT code (4 atoms): 30 s on 16 vCPUs (AMD EPYC).", "r²SCAN transmission in our DFT code, 3 runs (272 to 274 atoms): 160 to 171 s each on one H100.", "PBEsol transmission in our DFT code, 2 runs (272 to 274 atoms): 126 to 134 s each on one H100.", "LAK transmission in our DFT code, 2 runs (272 to 274 atoms): 200 to 201 s each on one H100."]}